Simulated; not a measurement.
{"formula": "Ba2Cu3O5", "space_group": "Cmmm", "property": "a calculation that gave no result", "of": {"calculation": "a slab", "settings": {"faces": 3, "most_electrons": 3000, "hybrid_electrons": 1200, "states": true, "thickness": 12, "hybrid": true}, "face": "(1 0 0)"}, "method": {"name": "a slab, for the crystal as relaxed in r²SCAN", "program": "dft"}, "notes": ["The remaining notes are on the crystal's structure and ground state.", "r²SCAN can choose the wrong magnetic order, or give one to a crystal that really has none."], "caution": "The crystal's structure or ground state is in some doubt; see the notes after the results.", "structure": {"cell": {"a": 3.975, "b": 19.5, "c": 3.856}, "sites": [["Ba", "4i", 0, 0.1032, 0], ["Cu", "2c", 0.5, 0, 0.5], ["Cu", "4j", 0, 0.3017, 0.5], ["O", "2d", 0, 0, 0.5], ["O", "4j", 0, 0.2054, 0.5], ["O", "4j", 0, 0.3999, 0.5]], "relaxed_in": "r²SCAN", "starting_structure": "a calculated one from the Alexandria database"}, "ground_state": {"method": "r²SCAN", "program": "dft", "energy_above_hull_meV_per_atom": 29, "magnetic_order": "antiferromagnetic"}, "notes_on_the_results": {"notes": ["The slab of (1 0 0) gave no values. A run needed more time or memory than it was given.", "The remaining notes are on the crystal's structure and ground state.", "Learned potentials relaxed some other structures of this formula and put them higher, and DFT didn't calculate them, so one may still be lower.", "Without a U, the gap in r²SCAN of a compound with moments on an open d shell can be several times too narrow."]}, "run_times": {"this_calculation": ["The learned potential PET-OMat, first guess at the structure, which DFT may not use (20 atoms): 10 s on 4 vCPUs (AMD EPYC).", "The learned potential PET-OMat, screening and relaxations of candidate slabs, 6 runs: from 8 s (at most 96 atoms) to 6.0 min (at most 96 atoms, 10 faces) on 16 vCPUs (AMD EPYC), summing to 16 min.", "r²SCAN relaxation in a fixed cell, with its SCF unconverged, 2 runs (120 atoms, 9 k-points, spin-polarised, cell with vacuum): 50 min to 3.5 h each on 16 vCPUs (Intel Xeon).", "r²SCAN relaxation in a fixed cell, out of memory (120 atoms, 9 k-points, spin-polarised, cell with vacuum): 2 s on 32 vCPUs (AMD EPYC).", "r²SCAN single point, 12 runs (spin-polarised): from 12 s (20 atoms, 144 k-points) to 14 min (100 atoms, 48 k-points, cell with vacuum) on 16 vCPUs, summing to 42 min.", "r²SCAN relaxation in a fixed cell, 8 runs (spin-polarised, cell with vacuum): from 28 s (40 atoms, 16 k-points, 5 steps) to 19 min (100 atoms, 20 k-points, 10 steps) on 16 vCPUs (AMD EPYC), summing to 33 min.", "r²SCAN single point with band energies, 2 runs (spin-polarised): 14 s (20 atoms, 75 k-points, bands at 1 k-point) and 1.8 min (60 atoms, 36 k-points, bands at 24 k-points, cell with vacuum) on 16 vCPUs (AMD EPYC).", "r²SCAN single point with band energies (20 atoms, 30 k-points, bands at 1 k-point, spin-polarised): 21 s on 4 vCPUs (Intel Xeon).", "HSE06 single point with band energies (20 atoms, 30 k-points, bands at 3 k-points, spin-polarised): 28 s on 16 vCPUs (AMD EPYC).", "HSE06 single point, 3 runs (9 k-points, spin-polarised, cell with vacuum): from 1.9 min (40 atoms) to 26 min (60 atoms) on 16 vCPUs, summing to 40 min.", "Together these used 105 vCPU-hours."]}}